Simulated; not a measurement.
{"film": "amorphous SiOₓ with x = 1.75", "guest": "In", "method": "Plane-wave PAW DFT in our DFT code, at Γ, in fixed periodic cells with one added atom of the guest. Many starts were proposed by a learned potential, and r²SCAN found every structure here, with a cutoff of 330 eV, coarse grids and a held total spin. Energies are single points at those structures, with a free spin and the program's search for lower electronic states, in r²SCAN, r²SCAN+rVV10 and PBEsol at 570 eV, and in HSE06 and DD-PBE0 at 510 eV. (The cutoffs are smooth, and the program's warnings quote their upper ends, 10% higher.) Another method may prefer another site, spin or path than r²SCAN's. DD-PBE0 is PBE0 with 1/ε∞ of exact exchange, here 0.43. A full shell with a wide gap was tested for a magnetic state only in r²SCAN. There is no spin–orbit coupling, and no thermal or zero-point term. A cell's highest filled and lowest empty Kohn–Sham levels are given where they lie at the guest, shifted for its images, which can put them outside the gap.", "cells": "The film is modelled by 5 periodic cells, with no surface, which were chosen from 12 for a low energy and a wide gap. Each was built from chosen groups, with no dangling bond, by Wooten, Winer and Weaire's bond switching on our own rough springs, at a chosen 2.2 g/cm³, so its chemistry is assumed, and a deposited film has more defects. The learned potential PET-MAD-S 1.6 then relaxed each, with or without a brief anneal, and kept whichever of 30 or more local disturbances lowered it, and r²SCAN+rVV10 relaxed it to zero stress. This record uses 2 of them.", "check_against_measurements": "We found no measured energy of solution or charge level to check these against. Ten ions' bonds in silica, two silicate glasses and As₂Se₃ were a mean of 3.7% from those in X-ray absorption, and mostly too long, which missed our mark of 3%. The measured ions have compensating charges nearby, which these lack, and six are in a glass of another composition.", "known_errors": "Cells scatter by a median 0.14 eV, and in 10 trials another seed's first search moved the stablest energy by a mean of 0.15 eV (each about 6% of a typical one), and at worst by 0.65 eV. In cells four times as large, 9 energies at charge +1 moved by a mean of 0.02 eV (about 1%), 16 at +2 by 0.10 eV (2%), and 10 at higher charges by 0.25 eV (5%), and at worst by 0.53 eV. About a tenth of charged sites have a potential that is centred away from the guest, and can be further off. VASP's r²SCAN, at the same structures, differed from 21 energies of solution by a mean of 0.04 eV (1.5%). A search twice as hard found a site over 0.1 eV lower for 16 of 81 charges, and ended that much higher for 3. Real films have rarer and deeper sites, and other defects, than a few small cells do, and their density may differ.", "film_alone": {"atoms_in_a_cell": {"Si": 40, "O": 70}, "density_g_per_cm3": 2.28, "r²SCAN_permittivity_at_Γ_as_a_median_of_three_cells": {"static": 4.16, "optical": 2.35}, "gap_at_Γ_eV": {"r²SCAN": 4.88, "r²SCAN+rVV10": 4.83, "PBEsol": 4.38, "HSE06": 5.78, "DD-PBE0": 8.06}}, "definitions": "An energy of solution is that of moving one atom from its own crystal (tetragonal In, relaxed in each semilocal method on a dense mesh), or from the vacuum, to the lowest site found in a cell. Any electrons go to or from the middle of that method's gap. A real contact sets another Fermi level, and each eV higher adds the charge × 1 eV, so a negative energy needn't mean that the metal dissolves. A charge is the whole cell's, and needn't be the guest's oxidation state. Its images are corrected by Kumagai and Oba's scheme. Charges from 0 to +3 were tried. A learned potential relaxed over 100 starts in a cell, in its voids and its bonds, and at each charge r²SCAN relaxed the lowest few and some others. In cell 2 r²SCAN also started from low sites found there for Tl. The guest replaces no atom, so a slow reaction with the film could end lower. A charge has values only if r²SCAN leaves no loose electron, hole or spin in the film in at least half of the cells, though the film's own bonds may take up or give a pair of electrons. A level under 0 or over the gap lies in a band. Two of the film's atoms count as bonded up to 0.33 Å over their covalent radii's sum, unless both are Si, Ge, B or P and they share two or more N, O or C neighbours. A bond is listed as broken or made only if their distance also changes by over 0.5 Å, and a metal's contacts with metals, Si or Ge aren't listed.", "stablest_charge_at_mid-gap": {"r²SCAN": "+1", "r²SCAN+rVV10": "+1", "PBEsol": "+1", "HSE06": "+1", "DD-PBE0": "+1"}, "its_mean_energy_of_solution_eV": {"from_its_crystal": {"r²SCAN": 1.14, "r²SCAN+rVV10": 1.03, "PBEsol": 1.28}, "from_the_free_atom": {"r²SCAN": -1.26, "r²SCAN+rVV10": -1.62, "PBEsol": -1.44, "HSE06": -1.16, "DD-PBE0": -1.21}}, "references'_moments_μB": {"the_free_atom": 1.0}, "mean_charge_levels_over_the_valence_edge_eV": {"r²SCAN": {"+3/+1": 0.11, "+1/0": 3.2}, "r²SCAN+rVV10": {"+3/+1": 0.1, "+1/0": 3.17}, "PBEsol": {"+3/+1": -0.02, "+1/0": 2.98}, "HSE06": {"+3/+1": 0.71, "+1/0": 3.9}, "DD-PBE0": {"+3/+1": 1.95, "+1/0": 5.16}}, "methods_agree_on": {"the_stablest_charge": true, "the_sign_from_its_crystal": true, "the_sign_from_the_free_atom": true}, "by_charge": {"0": {"mean_from_its_crystal_eV": {"r²SCAN": 1.9, "r²SCAN+rVV10": 1.78, "PBEsol": 2.07}, "mean_from_the_free_atom_eV": {"r²SCAN": -0.5, "r²SCAN+rVV10": -0.87, "PBEsol": -0.65, "HSE06": -0.14, "DD-PBE0": -0.08}, "r²SCAN_lowest_sites": {"cell 1": {"from_its_crystal_eV": 1.98, "film's_bonds_changed": "none", "neighbours_Å": "none (the nearest is O at 2.74)", "cell's_moment_μB": 1.0, "guest's_Hirshfeld_moment_μB": 0.46, "atoms_within_3.6_Å_of_the_guest_xyz": "O 1.34 -0.04 2.38; Si -0.29 2.73 1.59; O -0.05 3.26 0.04; O 2.55 1.38 -1.60; O -1.70 -1.45 2.46; O -2.51 -2.31 -0.26; O 3.41 -0.44 0.04; Si 1.16 1.48 2.95; O -1.81 2.27 2.03; Si 1.43 -1.60 2.86"}, "cell 2": {"from_its_crystal_eV": 1.81, "film's_bonds_changed": "none", "neighbours_Å": "O 2.52", "cell's_moment_μB": 1.0, "guest's_Hirshfeld_moment_μB": 0.32, "atoms_within_3.6_Å_of_the_guest_xyz": "O -2.27 0.68 -0.85; O 0.27 2.99 -0.25; O 2.24 0.11 2.01; O 0.23 -1.51 2.62; Si -2.52 1.80 0.43; O 1.80 -2.71 -0.68; O 2.61 2.07 0.14; Si -0.80 3.23 0.96; Si -2.74 -0.09 -2.22"}}}, "+1": {"mean_from_its_crystal_eV": {"r²SCAN": 1.14, "r²SCAN+rVV10": 1.03, "PBEsol": 1.28}, "mean_from_the_free_atom_eV": {"r²SCAN": -1.26, "r²SCAN+rVV10": -1.62, "PBEsol": -1.44, "HSE06": -1.16, "DD-PBE0": -1.21}, "r²SCAN_lowest_sites": {"cell 1": {"from_its_crystal_eV": 1.26, "charge_correction_in_that_eV": 0.4, "film's_bonds_changed": "none", "neighbours_Å": "none (the nearest is O at 2.87)", "cell's_moment_μB": 0, "lowest_empty_level": {"over_the_film's_valence_edge_eV": 3.17, "share_on_the_guest": 0.6}, "atoms_within_3.6_Å_of_the_guest_xyz": "O 2.07 0.24 -1.98; O 1.27 -2.20 1.44; O 0.80 -1.89 -2.16; O -1.28 -2.37 1.47; O 3.00 0.69 0.45; O 0.14 3.18 -0.56; O -3.21 0.33 0.50; Si 0.06 -3.27 1.20; O -2.35 2.57 -0.60"}, "cell 2": {"from_its_crystal_eV": 1.01, "charge_correction_in_that_eV": 0.39, "film's_bonds_changed": "none", "neighbours_Å": "none (the nearest is O at 2.76)", "cell's_moment_μB": 0, "lowest_empty_level": {"over_the_film's_valence_edge_eV": 3.32, "share_on_the_guest": 0.54}, "atoms_within_3.6_Å_of_the_guest_xyz": "O 2.25 -1.27 -0.97; O 0.76 -2.62 0.54; O 1.69 2.15 1.33; O -0.67 2.95 1.07; O -2.59 0.30 -2.04; O -3.19 0.72 0.55; O 1.16 0.22 3.17; Si 2.01 -2.80 -0.47; O 2.51 0.73 -2.47"}}}, "+3": {"mean_from_its_crystal_eV": {"r²SCAN": 5.8, "r²SCAN+rVV10": 5.66, "PBEsol": 5.69}, "mean_from_the_free_atom_eV": {"r²SCAN": 3.4, "r²SCAN+rVV10": 3.02, "PBEsol": 2.97, "HSE06": 3.21, "DD-PBE0": 2.94}, "r²SCAN_lowest_sites": {"cell 1": {"from_its_crystal_eV": 6.14, "charge_correction_in_that_eV": 2.45, "film's_bonds_changed": {"broken": {"Si–Si": 1}, "made": {"Si–O": 2}}, "neighbours_Å": "none (the nearest is O at 2.71)", "cell's_moment_μB": 0, "lowest_empty_level": {"over_the_film's_valence_edge_eV": 1.8, "share_on_the_guest": 0.64}, "atoms_within_3.6_Å_of_the_guest_xyz": "O -2.70 -0.08 -0.25; O -0.91 -2.83 0.55; O 0.66 2.65 -1.47; O -1.84 2.03 -1.49; O 1.65 -2.61 0.68; O 2.33 2.26 0.65; O 3.45 0.14 -0.37; Si -3.10 1.02 -1.40"}, "cell 2": {"from_its_crystal_eV": 5.47, "charge_correction_in_that_eV": 2.44, "film's_bonds_changed": {"broken": {"Si–O": 1, "Si–Si": 1}, "made": {"Si–O": 3}}, "neighbours_Å": "none (the nearest is O at 2.81)", "cell's_moment_μB": 0, "lowest_empty_level": {"over_the_film's_valence_edge_eV": 2.13, "share_on_the_guest": 0.51}, "atoms_within_3.6_Å_of_the_guest_xyz": "O 0.80 -2.05 -1.76; O 2.46 0.74 1.21; O -0.87 -2.78 -0.01; O 0.72 -0.01 2.92; O 3.25 0.40 -1.13; Si -0.31 -3.23 -1.48; Si 3.22 1.54 0.01"}}}}, "charges_with_no_value": {"+2": "In r²SCAN a hole lies in the film, or in a new bond between its anions, in most or all of the cells."}, "run_times": ["the guest's starting places, by geometry alone, 2 runs: 21 to 25 s each on 4 vCPUs (Intel Xeon).", "relaxations with a learned potential, and not DFT, 16 runs (111 atoms): 3 to 27 s each on one shared H100.", "relaxations at each charge, in r²SCAN at the searches' cutoff, in our DFT code, 2 runs (111 atoms): 1,078 to 2,905 s each on 8 vCPUs (AMD EPYC, Intel Xeon).", "single points in r²SCAN, then r²SCAN+rVV10, then PBEsol, with the search for lower states, in our DFT code, 8 runs (110 to 111 atoms): 52 to 707 s each on 8 vCPUs (AMD EPYC, AMD EPYC 9755, Intel Xeon).", "single points in HSE06, then DD-PBE0, with the search for lower states, in our DFT code, 2 runs (110 atoms): 16 to 18 s each on one H200.", "relaxations of the film with the guest taken out, in r²SCAN at the searches' cutoff, in our DFT code, 3 runs (110 atoms): 413 to 914 s each on 4 vCPUs (AMD EPYC 9755, Intel Xeon).", "single points in r²SCAN, with the search for lower states, in our DFT code, 3 runs (110 atoms): 104 to 132 s each on 8 vCPUs (AMD EPYC 9755, AMD EPYC 9845, Intel Xeon).", "single points in HSE06, then DD-PBE0, with the search for lower states, in our DFT code, 6 runs (111 atoms): 14 to 26 s each on one H100.", "relaxations at each charge, in r²SCAN at the searches' cutoff, in our DFT code, 3 runs (111 atoms): 56 to 447 s each on 4 vCPUs (AMD EPYC 9755).", "the free atom in r²SCAN, in our DFT code (1 atoms): 252 s on 8 vCPUs (AMD EPYC).", "the free atom in r²SCAN+rVV10, in our DFT code (1 atoms): 210 s on 8 vCPUs (AMD EPYC).", "the free atom in PBEsol, in our DFT code (1 atoms): 164 s on 8 vCPUs (AMD EPYC).", "the free atom in HSE06, in our DFT code (1 atoms): 143 s on 8 vCPUs (AMD EPYC).", "the free atom in DD-PBE0, in our DFT code (1 atoms): 539 s on 8 vCPUs (Intel Xeon).", "the guest's own crystal, relaxed in r²SCAN, in our DFT code (1 atoms): 46 s on 8 vCPUs (AMD EPYC).", "the guest's own crystal, relaxed in r²SCAN+rVV10, in our DFT code (1 atoms): 32 s on 8 vCPUs (AMD EPYC).", "the guest's own crystal, relaxed in PBEsol, in our DFT code (1 atoms): 26 s on 8 vCPUs (AMD EPYC)."]}